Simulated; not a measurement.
{"formula": "MgRhB", "space_group": "P6_222", "property": "Bader charges", "method": {"name": "r²SCAN, with Bader's analysis of the density", "program": "our DFT code", "known_error": "In our tests on over 100 crystals, our DFT code's and VASP's mean charges of an element differed by 0.01 e in the median, and by about 0.3 e at most, in perchlorates, where our DFT code's match a calculation with all the electrons."}, "notes": ["A Bader charge is not an oxidation state: in a salt it's usually smaller, and in an alloy it also counts how the atoms share the space.", "Our own script averages the atoms' charges, and gives any maximum of the density on a bond between two like atoms of a non-metal or metalloid to those atoms.", "Electrons between the atoms, as in an electride, count as an atom's unless the density has a maximum there."], "values": {"mean_charges_e": {"Mg": 1.6, "Rh": -1.19, "B": -0.42}, "mean_basin_volumes_Å3": {"Mg": 5.6, "Rh": 21.9, "B": 9.7}}, "structure": {"cell": {"a": 5.234, "c": 9.416}, "sites": [["Mg", "3a", 0, 0, 0], ["Mg", "3d", 0.5, 0, 0.5], ["Rh", "6f", 0.5, 0, 0.2141], ["B", "6i", 0.4006, 0.8012, 0]], "relaxed_in": "r²SCAN", "starting_structure": "a calculated one from the Open Quantum Materials Database"}, "ground_state": {"method": "r²SCAN", "program": "our DFT code", "energy_above_hull_meV_per_atom": 0, "magnetic_order": "none"}, "run_times": {"this_property": ["Our DFT code, r²SCAN single point with Bader charges (18 atoms, 600 k-points): 23 s on 16 vCPUs (AMD EPYC)."]}}